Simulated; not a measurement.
{"formula": "Zr2BBi", "space_group": "P6_3/mmc", "property": "orbital make-up of the electronic states", "method": {"name": "r²SCAN, with Löwdin's projections of the states", "program": "our DFT code", "known_error": "In our tests on 61 crystals, our DFT code and VASP agreed within 0.05 eV on a centre and 1 point on a share nine times in ten, but another choice of orbitals often changes a share by 10 to 60% of itself, and typically moves a centre by 0.1 eV, or by 0.3 for an early metal's d and 0.7 for a metal's p."}, "notes": ["Our DFT code projects the states on free atoms' orbitals, made orthogonal by Löwdin's method, and our own script averages over energy, so counts and shares are approximate.", "A shell's centre is the mean energy of the middle 80% of its filled states, over all its element's atoms, and its marks are the means around their 10% and 90% points. Its count includes its share of the bonds, so a formally empty shell has one too.", "Energies are from the Fermi level, and states are counted down to −17 eV. A shell may have gaps between its marks, so its centre is a mean and needn't be a level. Weight in a distant band can pull a mark far out, and the centre too.", "Densities of states are of both spins, and are converged to about 5%, except beside narrow peaks and in dips. Those at the Fermi level are averaged over about 0.1 eV, so beside a steep edge they take in its tail.", "The rest of the states lies in shells that aren't named, such as most elements' outer s, or in no orbital, as between the atoms. Most metals' empty p shells aren't projected on, so their neighbours' counts and shares take in part of that weight.", "These states are calculated without spin–orbit coupling, which would split Bi 6p."], "structure": {"cell": {"a": 3.559, "c": 14.522}, "sites": [["Zr", "4f", "1/3", "2/3", 0.5872], ["B", "2a", 0, 0, 0], ["Bi", "2c", "1/3", "2/3", 0.25]], "relaxed_in": "r²SCAN", "starting_structure": "a calculated one from the Open Quantum Materials Database"}, "values": {"filled_shells": {"Zr 4d": {"electrons_per_atom": 3.0, "centre_eV": -2.15, "lower_mark_eV": -5.7, "upper_mark_eV": -0.6}, "B 2p": {"electrons_per_atom": 2.6, "centre_eV": -1.92, "lower_mark_eV": -3.5, "upper_mark_eV": -1.2}, "Bi 6s": {"electrons_per_atom": 1.7, "centre_eV": -11.41, "lower_mark_eV": -12.7, "upper_mark_eV": -8.2}, "Bi 6p": {"electrons_per_atom": 3.4, "centre_eV": -3.11, "lower_mark_eV": -5.3, "upper_mark_eV": -1.1}}, "states_at_the_fermi_level_per_eV_per_atom": 0.51, "mean_states_per_eV_per_atom_in_ranges_from_the_fermi_level": {"−1.5 to 0 eV": 0.6, "−0.3 to 0 eV": 0.44, "0 to 0.3 eV": 0.52, "0 to 1.5 eV": 0.49}, "shares_at_the_fermi_level_percent": {"Zr 4d": 69, "Bi 6p": 21, "B 2p": 5, "Bi 6s": 1, "the rest": 4}, "states_at_the_fermi_level_per_eV_per_atom_of_its_element": {"Zr 4d": 0.7, "B 2p": 0.11, "Bi 6s": 0.013, "Bi 6p": 0.44}}, "ground_state": {"method": "r²SCAN", "program": "our DFT code", "energy_above_hull_meV_per_atom": 73, "magnetic_order": "none"}, "notes_on_the_results": {"notes": ["Within 1.5 eV of the Fermi level the density of states, per eV and atom and averaged over about 0.1 eV, is highest (1.75) at −1.45 eV. It stays above half of that from −1.88 to −1.18 eV, which reaches beyond those 1.5 eV. Within 1.5 eV of the Fermi level it is lowest (0.23) at −0.60 eV."]}, "run_times": {"this_property": ["Our DFT code, r²SCAN single point with density of states (8 atoms, 432 k-points, 2,205-point k-mesh for the density of states): 27 s on 4 vCPUs (AMD EPYC)."]}}